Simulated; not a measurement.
{"formula": "Sr2AuGa3Al4", "space_group": "P-4m2", "property": "optical response and colour of a metal", "method": {"name": "r²SCAN", "program": "dft", "known_error": "In our tests on 21 metals, its reflectance near 633 nm missed the measured one by 4 percentage points in the median, but by 19 to 28 in copper, TiN and AuAl₂, and in an earlier test by 38 in VN."}, "notes": ["The spectrum is that of independent particles, without local fields or spin–orbit coupling. The free electrons' damping isn't calculated, but taken as 0.1 eV. The transitions between bands are smeared by 0.1 eV, and their lifetimes, which would smooth peaks and dips, are left out.", "A reflectance is a flat surface's at normal incidence, and the colour is that of its mirror reflection in daylight. They and ε are means over polarisations. The film is free-standing and has that mean ε, and the sunlight is AM1.5G. The sphere is far smaller than the wavelength, and a value for a range is a mean over photon energy. The dip is the lowest clear local minimum from 390 to 750 nm, and its place is only rough.", "The lowest plasmon is taken as the first energy at which ε₁ rises through zero with an ε₂ under 2, or under 5 if that zero is sharp. The strongest peak of energy loss can lie far higher. Over 8 eV ε₁ often grazes zero, so the plasmon can be many eV wide, and another zero could have counted. Its energy hasn't been tested against measurement."], "structure": {"cell": {"a": 4.355, "c": 11.093}, "sites": [["Sr", "2g", 0, 0.5, 0.2467], ["Au", "1a", 0, 0, 0], ["Ga", "1b", 0.5, 0.5, 0], ["Ga", "2g", 0, 0.5, 0.6378], ["Al", "1c", 0.5, 0.5, 0.5], ["Al", "1d", 0, 0, 0.5], ["Al", "2g", 0, 0.5, 0.8714]], "relaxed_in": "r²SCAN", "starting_structure": "a calculated one from the Alexandria database"}, "values": {"unscreened_plasma_energy_of_free_electrons_eV": 4.45, "least_unscreened_plasma_energy_over_polarisations_eV": 2.05, "polarisation_of_plasmon_and_onset": "across c", "lowest_plasmon_eV": 12.91, "interband_onset_eV": null, "reflectance_percent": {"450 nm": 59, "550 nm": 58, "633 nm": 55, "650 nm": 53}, "permittivity_at_633_nm": {"ε1": 8.1, "ε2": 26}, "dip_in_reflectance": {"wavelength_nm": 720, "reflectance_percent": 50}, "interband_ε2": {"0.5 eV": 42, "0.75 eV": 25, "1 eV": 22, "1.25 eV": 22, "1.5 eV": 22, "2 eV": 27, "3 eV": 21, "5 eV": 5.0}, "colour_CIELAB": {"L*": 80, "a*": 0, "b*": -2, "C*": 2}, "sunlight_absorbed_by_an_opaque_piece_percent": 41, "daylight_through_a_10_nm_film_percent": 17, "width_of_hyperbolic_range_eV": 0.0, "absorption_of_a_small_sphere_in_water_um2_per_um3": {"400 to 700 nm": 11, "700 to 1350 nm": 5.8}, "mean_interband_ε2_from_800_to_2500_nm": 25}, "ground_state": {"method": "r²SCAN", "program": "dft", "energy_above_hull_meV_per_atom": 30, "magnetic_order": "none"}, "notes_on_the_results": {"notes": ["The free electrons' plasma energy is 4.45 eV (5.3 across c and 2.1 along c). The plasmon is given for light polarised across c, where the crystal conducts best. That polarisation's ε₁ first rises through zero at 1.44 eV, but with an ε₂ of 16 that is too damped to count as a plasmon. The lowest zero that is sharp, or has little loss, is the plasmon at 12.91 eV.", "Up to 8 eV, the mean ε₂ of the transitions between bands has a local peak of 28 at 2.1 eV. For light polarised across c, the ε₂ of the transitions between bands is already over 1 at 0.3 eV, the lowest energy that is looked at, so no onset is given. A clear window, in which it stays under 1 just above the plasmon, is looked for only where the plasmon lies under 5 eV.", "The absorption of a small sphere of it in water has no strong, clear peak between 0.5 and 5 eV, but rises to 102 μm² per μm³ by 5 eV. The sphere's plasmon needs ε₁ near −3.5 and a small ε₂.", "From 0.33 eV to 1.43 eV, ε₁ is negative for one polarisation and positive for another, and that is the widest of several such stretches. But to count as hyperbolic it has to be larger in size than ε₂ in both, and no such range is 0.05 eV wide. Within that stretch it comes nearest at 0.88 eV, where ε is −27 + 26i across c and 25 + 26i along c."]}, "run_times": {"this_property": ["r²SCAN single point with independent-particle optics (10 atoms, 294 k-points, 147-point k-mesh for the optics, 117 bands, k·p interpolation between the k-points): 77 s on 4 vCPUs (AMD EPYC)."]}}